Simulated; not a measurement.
{"formula": "CaSnSiO5", "space_group": "C2/c", "property": "the elastic constants, and the bulk, shear and Young's moduli", "method": {"name": "small strains, starting from the crystal as relaxed in PBE+D3", "program": "our DFT code", "run_in": "PBE+D3", "as_run": ["Our DFT code strained the relaxed crystal, in PBE+D3."], "in_general": "The cell is strained slightly along each independent direction, its atoms are relaxed, and the elastic constants are read from the stresses, in the ground state's own method and magnetic order. The moduli are Hill's means for a dense polycrystal at 0 K. They say how a perfect crystal gives at first, and nothing of when it yields or breaks. Our DFT code, VASP or ABINIT gives the forces and stresses, and our own scripts fit the constants to them. Outside our DFT code they also relax the atoms, and they correct VASP's stress for its cutoff."}, "notes": ["Our DFT code strained the relaxed crystal, in PBE+D3."], "caution": "Some of these results are doubtful; see the notes after them.", "structure": {"cell": {"a": 6.708, "b": 8.949, "c": 7.183, "beta": 113.35}, "sites": [["Ca", "4e", 0, 0.3386, 0.25], ["Sn", "4a", 0, 0, 0], ["Si", "4e", 0, 0.6816, 0.25], ["O", "4e", 0, 0.0903, 0.25], ["O", "8f", 0.1126, 0.2131, 0.6294], ["O", "8f", 0.1732, 0.4334, 0.9153]], "relaxed_in": "PBE+D3", "starting_structure": "a measured one from the Crystallography Open Database"}, "values": {"bulk_modulus_in_GPa": null, "shear_modulus_in_GPa": null, "Young's_modulus_in_GPa": null}, "notes_on_the_results": {"notes": ["Stiffness: a strain of about 1% moves atoms by up to 0.21 Å, too far for the stresses to be taken as linear in it, so there are no reliable elastic constants. The crystal is very soft along that motion, or unstable. Atoms of the site Ca move furthest, one of them roughly along c, under the strain ε₅ = −1.5%, ε₆ = +1.5% (x along a and y in the plane of a and b).", "A linear fit to the stresses all the same gives, in GPa, C₁₁ = 175, C₁₂ = 69.3, C₁₃ = 58.3, C₂₂ = 295, C₂₃ = 86.8, C₃₃ = 194, C₄₄ = 34.1, C₅₅ = 77.1, C₆₆ = 13.8, C₁₅ = 36.0, C₂₅ = 3.8, C₃₅ = −13.3, C₄₆ = 38.7 (atoms relaxed under strains of about 1%, x along a and y in the plane of a and b). By those the crystal would be mechanically unstable. These numbers may be far off, and don't count as results."]}, "run_times": {"this_calculation": ["Our DFT code, PBE+D3 relaxation in a fixed cell for the elastic constants, 8 runs (16 atoms, 100 k-points): from 11 s (7 steps) to 35 s (8 steps) on 16 vCPUs, summing to 2.3 min."]}}